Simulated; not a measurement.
{"formula": "Rb2Cd(SeO3)2", "space_group": "R-3m", "property": "large polarons", "method": {"name": "r²SCAN, by Fröhlich's model and Feynman's solution of it, from the band masses, the Born charges and the vibrations at Γ", "program": "dft", "known_error": "In our tests on six simple semiconductors and halides, the electrons' coupling lay within 20% of the value that follows from measurements in five (listed by Devreese, arXiv:cond-mat/0004497) and was half of it in CuCl (whose measured phonon we took from memory), and holes, edges of d or f bands and compounds of Pb, Bi or Po weren't tested."}, "notes": ["Spin–orbit coupling is left out. Where an edge is made of the levels of Se, other than s levels, it can change that carrier's mass severalfold, and the other values change with the mass.", "Masses are in electron masses, at the polar phonons' energy from each band edge, and α is the Fröhlich coupling. The model leaves out short-range forces, which can trap a carrier whatever its α.", "Here k is in the reciprocal vectors of the cell that is given.", "The remaining notes are on the crystal's structure and ground state.", "The gap in r²SCAN is typically 20 to 30% too narrow, by our tests."], "caution": "Some of these results are doubtful; see the notes after them.", "values": {"electron_frohlich_coupling": 3.44, "electron_polaron_binding_meV": 130, "electron_polaron_mass_m_e": 1.6, "hole_frohlich_coupling": 14.2, "hole_polaron_binding_meV": null, "hole_polaron_mass_m_e": null, "mean_longitudinal_polar_phonon_meV": 37}, "structure": {"cell": {"a": 5.756, "c": 19.718}, "sites": [["Rb", "6c", 0, 0, 0.1968], ["Cd", "3a", 0, 0, 0], ["Se", "6c", 0, 0, 0.3732], ["O", "18h", 0.1546, 0.8454, 0.5903]], "relaxed_in": "r²SCAN", "starting_structure": "a measured one from the Crystallography Open Database"}, "ground_state": {"method": "r²SCAN", "program": "dft", "energy_above_hull_meV_per_atom": 0, "magnetic_order": "none"}, "notes_on_the_results": {"notes": ["ε∞ is 3.04 and ε₀ is 7.71, and 1/ε∞ − 1/ε₀, as a mean over directions, is 0.196. The longitudinal polar modes that screen most lie between 17 and 100 meV. One mean stands for them only roughly.", "Electrons, at Γ: the conductivity mass is 0.68, and α uses ⟨√m⟩² = 0.72. Summed over the polar modes, α is 3.44, and with a mean phonon of 36 meV the length √(ħ/2mω) is 12.1 Å. The polaron is bound by 130 meV, and its mass is 1.6.", "Holes, at a point near k = (0.33, 0.35, 0.26): the conductivity mass is 8.4, and α uses ⟨√m⟩² = 12. Summed over the polar modes, α is 14.16, and with a mean phonon of 35 meV the length √(ħ/2mω) is 3.0 Å. The polaron is bound by 856 meV, and its mass is 18000. With the band's anisotropy, the coupling is taken to add to the polaron's mass as α = 18.70 would in a round band. By direction and band, the masses run from about 4.9 to 220 or more, so one mass stands for them only roughly. The polaron's binding and mass count as no value, since so strongly coupled a carrier may well trap itself and hop, which a large polaron's model doesn't describe."]}, "run_times": {"this_property": ["r²SCAN DFPT Γ-point phonons, permittivity and Born charges with their ground state (11 atoms, 4×4×4 k-mesh, further k-points of its own for the field's response): 36 s on 16 vCPUs (Intel Xeon).", "r²SCAN single point with band energies, 2 runs (11 atoms, 4×4×4 k-mesh): 7 s (bands at 1 k-point) and 18 s (bands at 56 k-points) on 4 vCPUs (Intel Xeon).", "r²SCAN single point with band energies (11 atoms, 4×4×4 k-mesh, bands at 393 k-points): 13 s on 16 vCPUs (Intel Xeon).", "Together these used 15 vCPU-minutes."]}}